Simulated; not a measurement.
{"title": "SiCl₂ leaving (*Si)₂SiCl₂, on Si(100)-(2×1), with one H on each dimer atom (after 1 HCl)", "sort": "desorption of a product", "process": "chemical etching, by neutral molecules or atoms in a vacuum, with no ions, light or solvent", "equation": "(*Si)₂SiCl₂ → the surface without it + SiCl₂(g)", "notation": "A star marks an atom that is bound to the rest of the solid, a dot a dangling bond, and (g) one molecule or atom in the gas.", "surface": "Si(100)-(2×1), with one H on each dimer atom. On the reacting Si atom, Cl took the place of H. The surface had already been through (*Si)₂(*SiH)SiCl + HCl(g) → (*Si)₂SiCl₂ + *SiH₂. Each earlier step gave the lowest such product that a search found, whatever its barrier.", "series": [{"series": "A surface atom desorbs with its end groups (the atom's end groups: Cl₂; the atom's bonds to the solid: 2; the earlier steps: 1 × HCl; what leaves with it: Cl₂)", "what_changes": "the surface and its site", "here": "Si(100)-(2×1), with one H on each dimer atom; site 1; (*Si)₂SiCl₂"}, {"series": "A surface atom desorbs with its end groups (the surface: Si(100)-(2×1), with one H on each dimer atom; the site: 1; the atom's end groups: X₂; the atom's bonds to the solid: 2; the earlier steps: 1 × HX; what leaves with it: X₂)", "what_changes": "the halogen X", "here": "Cl"}], "method": {"slab": "The slab was cut from the bulk crystal, with 7 atomic layers and an H-capped back. The lowest 2 layers and their H are held. For this record DFT relaxed all but the 32 held atoms of the slab's 82 (Si₅₆H₂₄Cl₂), in a periodic cell of 10.87 by 10.87 Å at 90° (1.18 nm²) that is 25 Å high.", "dft": "Plane-wave PAW DFT, with a cutoff of 510 eV (around which the plane waves fade out), a 2×2 mesh of k-points shifted from Γ by 0.5 and 0.5 of a step, Gaussian smearing of 0.01 eV and a dipole correction. Each gas is one molecule in a box, at the same cutoff. Structures were converged on r²SCAN+rVV10's own forces, to 0.03 eV/Å unless a doubt says otherwise, by our optimiser, in which a learned potential only chooses the next point. Each energy is then a single point with a search for lower electronic states, magnetic ones included. The values in HSE06-D3(BJ), rev-vdW-DF2 and RPBE are such single points on r²SCAN+rVV10's structures, and not those methods' own minima or saddles. RPBE has no dispersion term, so can put a state that dispersion binds, as it does a large adsorbed molecule, far too high.", "search": "Paths were searched with the potential PET-MAD (PET-MAD-S 1.6, learned from r²SCAN without spin), with D3(BJ) added. From 2 choices of reacting atoms it relaxed 99 poses with the bonds half made, tried to climb from 10 of them to saddles, and drove the bonds from 10 other starts, and found 14 paths, repeats included. The choices were of these sorts: directly; with its two neighbours drawn together. 3 of the lowest paths were then tried in DFT. The record gives the lowest, preferring those without side reactions. Each saddle has a negative curvature in DFT, and was followed down on both sides. A lower path, or another reaction altogether, may exist. Beside those counts, a second search from 28 new starts, with another learned potential, offered DFT no further path. The lowest product was also sought by a second search, from new starts.", "clusters": "A value “on a cluster” is the slab's in HSE06-D3(BJ), plus the named method's less HSE06-D3(BJ)'s on H18Cl2Si12, which is cut from each structure around the reacting atoms, with H on its 16 cut bonds. A gas is its own cluster. Those runs are the DFT code's, all-electron and scalar-relativistic, with the functionals in x2c-TZVPPall with added diffuse functions, and with no counterpoise correction. Whatever the cluster leaves out, such as most of a molecule's binding by dispersion, stays the hybrid's. As a test of the cut, the change from r²SCAN+rVV10 to HSE06-D3(BJ) in the barrier differs by 0.06 eV between cluster and slab, or 2% of that value.", "zero_point_terms": "They are harmonic, from the vibrations of 13 atoms at and around the reacting bonds, with all the others held."}, "known_errors": ["Against seven measured activation energies of eliminations from silanes, halodisilanes and germanes in the gas, r²SCAN+rVV10 with zero-point terms was off by 0.18 eV on average (8%), and missed our mark on the changes between like reactions (0.28 eV off, or about 100% of their mean size). On those molecules ωB97M-V (7%) and CCSD(T) (5%) met our marks. Taking SiF₂, SiCl₂, GeCl₂ or GeBr₂ out of a whole dimer on a perfect (100) terrace needed about twice the energy that their measured desorption temperatures imply (2.1 eV or 93% more, for an assumed prefactor of 10¹⁴ per second), which missed our mark, so a real face probably loses them by another route.", "In a random 44 steps with a whole barrier, a harder search from another seed moved that by a mean 0.04 eV (3%), and lowered no highest saddle by over 0.05 eV, but in two it found only a barrier 0.3 or 0.5 eV (5 or 48%) higher. Of eight with a partial or stray path, it lowered one by 1.05 eV (75% of those barriers' mean). Of 11 with no barrier, it gave a saddle in one. ", "Energies are electronic ones, extrapolated to no smearing, with no zero-point, thermal or entropy terms and no spin–orbit coupling. They hold for this slab and coverage, and the slab's size wasn't varied for this case.", "A surface that earlier steps prepared may not be in its lowest form. "], "doubts": ["This is the flat monohydride, whereas a wafer that was last cleaned in HF is rougher and richer in H.", "Some of these results are doubtful; see the notes after them."], "reacting_bonds": {"mechanism_searched": "The reacting Si atom and its Cl₂ are drawn away from every atom that holds them.", "site_and_mechanism": "with its two neighbours drawn together", "bonds_to_break": ["Si49–Si41", "Si49–Si48"], "pairs_that_the_search_drew_together": ["Si41–Si48"]}, "outcome": "Two saddles were found on the path. The step's largest rise is from the surface before the step to the products apart.", "values": [{"quantity": "barrier", "definition": "The energy of saddle 2 less that of the surface before the step. It's the path's largest rise from a minimum to a later saddle. Another of the path's saddles or minima, which is less sure or has reacted further, would give 2.25 eV in RPBE.", "eV": {"r²SCAN+rVV10": 3.12, "HSE06-D3(BJ)": 3.17, "rev-vdW-DF2": 2.61, "RPBE": 2.2, "ωB97M-V on a cluster": 3.05}, "agreement": "The slab's 3 methods with dispersion span 0.56 eV, or 18% of r²SCAN+rVV10's value.", "zero_point_term_to_add_eV": {"r²SCAN+rVV10": -0.08}}, {"quantity": "reverse barrier", "definition": "The energy of saddle 2 less that of the path's end. It's the largest such rise on the way back from the path's end. Another of the path's saddles or minima, which is less sure or has reacted further, would give 0.13 eV in RPBE.", "eV": {"r²SCAN+rVV10": 0.06, "HSE06-D3(BJ)": 0.03, "rev-vdW-DF2": 0.03, "RPBE": 0.08, "ωB97M-V on a cluster": 0.05}, "agreement": "The slab's 3 methods with dispersion span 0.03 eV.", "zero_point_term_to_add_eV": {"r²SCAN+rVV10": -0.01}}, {"quantity": "largest rise", "definition": "Each method's own largest rise from one state to a later one, between the reactants and the products, among the states that it calculated. In r²SCAN+rVV10 it's from the surface before the step to the products apart.", "eV": {"r²SCAN+rVV10": 3.5, "HSE06-D3(BJ)": 3.75, "rev-vdW-DF2": 2.99, "RPBE": 2.25, "ωB97M-V on a cluster": 3.55}, "agreement": "The slab's 3 methods with dispersion span 0.76 eV, or 22% of r²SCAN+rVV10's value.", "zero_point_term_to_add_eV": {"r²SCAN+rVV10": -0.1}}, {"quantity": "reaction energy", "definition": "The energy of the products apart less that of the surface before the step. It's negative where the step releases energy. The surface after is the lowest of 2 relaxed forms.", "eV": {"r²SCAN+rVV10": 3.5, "HSE06-D3(BJ)": 3.75, "rev-vdW-DF2": 2.99, "RPBE": 1.98, "ωB97M-V on a cluster": 3.55}, "agreement": "The slab's 3 methods with dispersion agree on the sign, and span 0.76 eV, or 22% of r²SCAN+rVV10's value. RPBE, without dispersion, has the same sign as r²SCAN+rVV10.", "zero_point_term_to_add_eV": {"r²SCAN+rVV10": -0.1}}, {"quantity": "reaction energy before anything leaves", "definition": "The energy of the path's end less that of the surface before the step.", "eV": {"r²SCAN+rVV10": 3.06, "HSE06-D3(BJ)": 3.14, "rev-vdW-DF2": 2.58, "RPBE": 2.11, "ωB97M-V on a cluster": 3.0}, "agreement": "The slab's 3 methods with dispersion agree on the sign, and span 0.56 eV, or 18% of r²SCAN+rVV10's value. RPBE, without dispersion, has the same sign as r²SCAN+rVV10.", "zero_point_term_to_add_eV": {"r²SCAN+rVV10": -0.08}}, {"quantity": "desorption energy of what leaves", "definition": "The energy of the products apart less that of the path's end. It includes the surface's relaxation afterwards, and no barrier to it was searched for.", "eV": {"r²SCAN+rVV10": 0.44, "HSE06-D3(BJ)": 0.6, "rev-vdW-DF2": 0.41, "RPBE": -0.14, "ωB97M-V on a cluster": 0.55}, "agreement": "The slab's 3 methods with dispersion agree on the sign, and span 0.19 eV, or 43% of r²SCAN+rVV10's value. RPBE, without dispersion, has the opposite sign to r²SCAN+rVV10.", "zero_point_term_to_add_eV": {"r²SCAN+rVV10": -0.02}}], "rate_constants": {"about": "log₁₀ of rates in s⁻¹ over one saddle at one site, by harmonic transition-state theory. Each takes its method's energies, and r²SCAN+rVV10's quantum vibrations of the atoms that the zero-point terms cover, with those under 50 cm⁻¹ raised to that. The spread is that of the methods with dispersion. It isn't the whole error, since tunnelling, other paths, anharmonic motion and the other atoms' entropy are left out. None is given where a barrier is too low for the theory, or from a molecule that the method binds by under 3kT. They haven't been checked against measurements, and aren't rates of growth or etching.", "tables": [{"of": "From the surface before the step over saddle 2. The products lie above this saddle, so the whole step can be far slower.", "rates": [{"celsius": 25, "log10_per_second": {"r²SCAN+rVV10": -37.5, "HSE06-D3(BJ)": -38.4, "rev-vdW-DF2": -28.9, "RPBE": -22.0, "ωB97M-V on a cluster": -36.5}, "spread_in_decades": 9.5}, {"celsius": 250, "log10_per_second": {"r²SCAN+rVV10": -15.1, "HSE06-D3(BJ)": -15.6, "rev-vdW-DF2": -10.2, "RPBE": -6.2, "ωB97M-V on a cluster": -14.5}, "spread_in_decades": 5.4}, {"celsius": 600, "log10_per_second": {"r²SCAN+rVV10": -3.1, "HSE06-D3(BJ)": -3.4, "rev-vdW-DF2": -0.2, "RPBE": 2.2, "ωB97M-V on a cluster": -2.7}, "spread_in_decades": 3.2}]}, {"of": "Backwards from the path's end over saddle 2.", "rates": [{"celsius": 25, "log10_per_second": {"r²SCAN+rVV10": 11.6, "HSE06-D3(BJ)": null, "rev-vdW-DF2": null, "RPBE": null, "ωB97M-V on a cluster": 11.8}}, {"celsius": 250, "log10_per_second": {"r²SCAN+rVV10": 12.1, "HSE06-D3(BJ)": null, "rev-vdW-DF2": null, "RPBE": null, "ωB97M-V on a cluster": null}}, {"celsius": 600, "log10_per_second": {"r²SCAN+rVV10": 12.3, "HSE06-D3(BJ)": null, "rev-vdW-DF2": null, "RPBE": null, "ωB97M-V on a cluster": 12.3}}]}]}, "notes": ["A separate search over sites and conformers found no product of this equation alone that lies more than 0.05 eV below this path's.", "rev-vdW-DF2's values are less sure, since the program warned of saddle 1 (changed order).", "RPBE's values are less sure, since the program warned of saddle 1 (changed order).", "ωB97M-V on a cluster gave no energy for saddle 1. A closed shell or a doublet on the cluster can't stand for the slab's spin."], "states": {"about": "All of these are r²SCAN+rVV10's, unless a key names another method. An atom's number is its place in the cell, and a bonded neighbour is any atom within about 1.3 times the sum of the covalent radii, which at a saddle can be a mere contact. Energies count from the surface before the step, with any arriving gas far away. An imaginary wavenumber is from DFT's curvature along a direction that the optimiser's model gave, so its size is a lower limit. Stiff vibrations are the harmonic ones above 1300 cm⁻¹, of the atoms around the reacting bonds alone. Bader's charges are left out where their basins were doubtful, and on a slab with covalent bonds between like atoms, where their signs can mislead. Löwdin's are on another scale, and are too positive by the electrons that their orbitals miss, as their mean shows. Atoms' moments are Hirshfeld's. A slab's gap and edges are those of the whole thin slab at its k-points, surface states and underside included, so they aren't the material's own. Those points omit Γ, so they can overstate even the slab's gap, and serve only to compare states. Where a molecule has no bound empty level, its LUMO is a state of its box. The dipole is the whole cell's, and is positive where its positive end is on top.", "in_order": [{"state": "the surface before the step", "is": "a minimum", "energy_eV": 0.0, "lengths_Å": {"Si49–Si41": 2.34, "Si49–Si48": 2.34, "Si41–Si48": 3.92}, "stiff_vibrations_per_cm": [2165, 2169], "bonded_neighbours_Å": {"Si41": "Si49 2.34, Si37 2.35, Si50 2.36, Si34 2.37", "Si48": "Si49 2.34, Si36 2.35, Si56 2.36, Si33 2.37", "Si49": "Cl80 2.07, Cl81 2.07, Si48 2.34, Si41 2.34"}, "loewdin_charges_e": {"Si41": -0.02, "Si48": -0.02, "Si49": 0.66, "mean of all atoms": 0.04}, "gap_eV": {"r²SCAN+rVV10": 1.72, "HSE06-D3(BJ)": 2.16}, "band_edges_from_the_vacuum_eV": {"r²SCAN+rVV10": {"highest_filled": -5.43, "lowest_empty": -3.71}, "HSE06-D3(BJ)": {"highest_filled": -5.68, "lowest_empty": -3.53}}, "dipole_e_Å": -0.09}, {"state": "the path's start", "is": "a minimum", "energy_eV": 0.0, "lengths_Å": {"Si49–Si41": 2.34, "Si49–Si48": 2.34, "Si41–Si48": 3.91}}, {"state": "saddle 1", "is": "a saddle", "energy_eV": 2.48, "lengths_Å": {"Si49–Si41": 3.47, "Si49–Si48": 2.41, "Si41–Si48": 3.96}, "imaginary_wavenumber_per_cm": 55, "stiff_vibrations_per_cm": [2169, 2209], "bonded_neighbours_Å": {"Si41": "Si37 2.31, Si50 2.34, Si34 2.36", "Si48": "Si56 2.38, Si33 2.38, Si36 2.39, Si49 2.41", "Si49": "Cl80 2.08, Cl81 2.10, Si48 2.41"}, "loewdin_charges_e": {"Si41": 0.01, "Si48": 0.0, "Si49": 0.56, "mean of all atoms": 0.04}, "moments_muB": {"cell": 2.0, "Si49": 0.59, "Si41": 0.49, "Cl81": 0.14, "Si48": 0.13}, "gap_eV": {"r²SCAN+rVV10": 0.85, "HSE06-D3(BJ)": 1.16}, "dipole_e_Å": -0.11}, {"state": "intermediate 1", "is": "a minimum", "energy_eV": 2.42, "lengths_Å": {"Si49–Si41": 3.8, "Si49–Si48": 2.4, "Si41–Si48": 3.94}}, {"state": "saddle 2", "is": "a saddle", "energy_eV": 3.12, "lengths_Å": {"Si49–Si41": 4.32, "Si49–Si48": 3.91, "Si41–Si48": 3.12}, "imaginary_wavenumber_per_cm": 34, "stiff_vibrations_per_cm": [2153, 2167], "bonded_neighbours_Å": {"Si41": "Si37 2.35, Si34 2.38, Si50 2.46", "Si48": "Si36 2.35, Si33 2.38, Si56 2.46", "Si49": "Cl81 2.09, Cl80 2.10"}, "loewdin_charges_e": {"Si41": 0.01, "Si48": 0.0, "Si49": 0.56, "mean of all atoms": 0.04}, "gap_eV": {"r²SCAN+rVV10": 0.99, "HSE06-D3(BJ)": 1.37}, "dipole_e_Å": -0.1}, {"state": "the path's end", "is": "a minimum", "energy_eV": 3.06, "lengths_Å": {"Si49–Si41": 4.85, "Si49–Si48": 4.6, "Si41–Si48": 3.09}, "stiff_vibrations_per_cm": [2160, 2169], "bonded_neighbours_Å": {"Si41": "Si37 2.35, Si34 2.38, Si50 2.47", "Si48": "Si36 2.35, Si33 2.38, Si56 2.46", "Si49": "Cl81 2.11, Cl80 2.11"}, "loewdin_charges_e": {"Si41": 0.02, "Si48": 0.02, "Si49": 0.53, "mean of all atoms": 0.04}, "gap_eV": {"r²SCAN+rVV10": 1.05, "HSE06-D3(BJ)": 1.44}, "dipole_e_Å": -0.23}, {"state": "the surface after the step", "is": "a minimum", "lengths_Å": {"Si41–Si48": 3.12}, "stiff_vibrations_per_cm": [2153, 2154], "bonded_neighbours_Å": {"Si41": "Si37 2.35, Si34 2.38, Si50 2.46", "Si48": "Si36 2.35, Si33 2.38, Si56 2.46"}, "loewdin_charges_e": {"Si41": 0.01, "Si48": 0.01, "mean of all atoms": 0.04}, "gap_eV": {"r²SCAN+rVV10": 1.02, "HSE06-D3(BJ)": 1.4}, "band_edges_from_the_vacuum_eV": {"r²SCAN+rVV10": {"highest_filled": -5.35, "lowest_empty": -4.33}, "HSE06-D3(BJ)": {"highest_filled": -5.57, "lowest_empty": -4.17}}, "dipole_e_Å": 0.01}, {"state": "the leaving gas", "is": "a molecule of SiCl₂", "bonded_neighbours_Å": {"Si49": "Cl81 2.08, Cl80 2.08"}, "loewdin_charges_e": {"Si49": 0.6, "mean of all atoms": 0.06}, "homo_lumo_gap_eV": {"r²SCAN+rVV10": 3.3, "HSE06-D3(BJ)": 4.12}}]}, "structures": {"about": "Positions in Å of the reacting groups and the atoms that hold them, with the vacuum along +z. The minima and saddles are r²SCAN+rVV10's. The slab is periodic in its plane, so two bonded atoms may be printed a cell apart.", "the path's start": "Si33 -0.04 5.45 12.47; Si34 2.70 8.19 12.47; Si36 2.77 2.75 12.31; Si37 5.40 5.38 12.30; Si41 4.14 6.78 13.72; Si48 1.37 4.01 13.72; Si49 2.74 5.42 15.01; Si50 5.95 7.66 14.96; Si56 0.49 2.21 14.96; Cl80 3.80 4.33 16.41; Cl81 1.56 6.62 16.20", "saddle 1": "Si33 -0.04 5.45 12.48; Si34 2.71 8.16 12.46; Si36 2.76 2.81 12.37; Si37 5.44 5.38 12.25; Si41 4.21 6.76 13.63; Si48 1.33 4.05 13.84; Si49 2.10 5.13 15.85; Si50 5.94 7.63 14.93; Si56 0.46 2.12 14.92; Cl80 0.56 4.90 17.23; Cl81 2.40 7.19 16.09", "saddle 2": "Si33 0.02 5.47 12.49; Si34 2.68 8.14 12.49; Si36 2.78 2.78 12.25; Si37 5.37 5.38 12.25; Si41 3.89 6.48 13.70; Si48 1.68 4.27 13.70; Si49 2.92 4.49 17.40; Si50 5.76 7.50 14.92; Si56 0.66 2.40 14.92; Cl80 1.74 6.19 17.07; Cl81 4.64 5.37 18.19", "the path's end": "Si33 0.02 5.47 12.49; Si34 2.68 8.14 12.49; Si36 2.78 2.79 12.25; Si37 5.37 5.38 12.26; Si41 3.88 6.47 13.70; Si48 1.69 4.28 13.70; Si49 3.83 3.78 17.74; Si50 5.75 7.49 14.94; Si56 0.67 2.41 14.92; Cl80 2.64 5.45 17.22; Cl81 5.63 4.74 18.24"}, "notes_on_the_results": {"doubts": ["The total spin changes between the path's start and saddle 1. The crossing between the spin states wasn't calculated, and may lie higher or slow the step.", "The total spin changes between saddle 1 and intermediate 1. The crossing between the spin states wasn't calculated, and may lie higher or slow the step.", "At saddle 2 none of the step's own bonds is clearly forming or breaking: each is either well beyond a bond's length or little changed by the unstable mode, in which Cl80 moves most. So it's either a very loose saddle or that of another motion on the way, such as a group's turning. Values that rest on it are this path's, and a better path may lie lower.", "The program warned of the electronic state or energy of saddle 1 (changed order)."]}, "run_times": ["r²SCAN+rVV10 relaxation, with the learned potential PET-MAD choosing the steps, 8 runs (79 to 82 atoms): 32 to 147 s each on 16 vCPUs (AMD EPYC, Intel Xeon).", "r²SCAN+rVV10 single point, with a search for lower electronic states, 14 runs (79 to 82 atoms): 43 to 364 s each on 16 vCPUs (AMD EPYC, Intel Xeon).", "search for the lowest product with the learned potential PET-MAD and D3(BJ), 2 runs (82 atoms): 136 to 230 s each on 16 vCPUs (AMD EPYC).", "r²SCAN+rVV10 relaxation of a molecule in the DFT code, with the learned potential PET-MAD choosing the steps, 2 runs (2 to 3 atoms): 11 to 15 s each on 8 vCPUs (AMD EPYC).", "r²SCAN+rVV10 single point of a molecule in the DFT code, with a search for lower electronic states, 2 runs (2 to 3 atoms): 14 to 20 s each on 8 vCPUs (AMD EPYC).", "relaxations with the learned potential PET-MAD and D3(BJ) (82 atoms): 157 s on 8 vCPUs (AMD EPYC).", "search for the step's paths with the learned potential PET-MAD and D3(BJ) (82 atoms): 1,088 s on 16 vCPUs (AMD EPYC).", "starts for a second search with the learned potential PET-MAD and D3(BJ) (82 atoms): 279 s on 8 vCPUs (AMD EPYC).", "searches for saddles and their ends with a learned potential, and not DFT (82 atoms): 24 s on one shared H100.", "r²SCAN+rVV10 search for saddles and their ends in the DFT code, with the learned potential PET-MAD choosing the steps (82 atoms): 3,264 s on 16 vCPUs (AMD EPYC).", "first guesses at the step's saddles with the learned potential PET-MAD and D3(BJ) (82 atoms): 224 s on 16 vCPUs (AMD EPYC).", "relaxations with a learned potential, and not DFT (79 atoms): 10 s on one shared H100.", "checks of the proposed structures with the learned potential PET-MAD and D3(BJ) (82 atoms): 22 s on 8 vCPUs (AMD EPYC).", "rev-vdW-DF2 single point of a molecule in the DFT code, with a search for lower electronic states (3 atoms): 19 s on 8 vCPUs (AMD EPYC).", "RPBE single point of a molecule in the DFT code, with a search for lower electronic states (3 atoms): 10 s on 8 vCPUs (AMD EPYC).", "HSE06-D3(BJ) single point of a molecule in the DFT code, with a search for lower electronic states (3 atoms): 22 s on 8 vCPUs (AMD EPYC).", "rev-vdW-DF2 single point, with a search for lower electronic states (82 atoms): 44 s on 16 vCPUs (AMD EPYC).", "RPBE single point, with a search for lower electronic states (82 atoms): 27 s on 16 vCPUs (AMD EPYC).", "HSE06-D3(BJ) single point, with a search for lower electronic states (82 atoms): 14 s on one H200.", "rev-vdW-DF2 single points on 4 structures in the DFT code, with a search for lower electronic states (82 atoms): 274 s on 16 vCPUs (AMD EPYC).", "RPBE single points on 4 structures in the DFT code, with a search for lower electronic states (82 atoms): 249 s on 16 vCPUs (AMD EPYC).", "HSE06-D3(BJ) single points on 4 structures in the DFT code, with a search for lower electronic states (82 atoms): 52 s on one H200.", "r²SCAN+rVV10 force constants by finite differences in the DFT code, 5 runs (79 to 82 atoms): 283 to 3,065 s each on 16 vCPUs (AMD EPYC, Intel Xeon).", "r²SCAN+rVV10 force constants by finite differences in the DFT code (3 atoms): 60 s on 8 vCPUs (AMD EPYC).", "single points of a molecule or a capped cluster in HSE06-D3(BJ), ωB97M-V, r²SCAN+rVV10, in a triple-zeta basis, in the DFT code, 5 runs (3 to 32 atoms): 5 to 76 s each on 8 vCPUs (AMD EPYC)."]}